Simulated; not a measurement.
{"formula": "Ra4AmO5", "space_group": "I4", "property": "relaxed structure and formation energy", "method": {"name": "r²SCAN", "program": "dft", "known_error": "On compounds of Pa to Cm in our tests, with or without rVV10, it missed over 50 measured formation enthalpies by 0.07 to 0.08 eV per atom and 147 volumes by 2.2% on average."}, "notes": ["DFT took every step of the relaxation. No distortion of lower symmetry was looked for, except any that an order of spins or orbitals brings, so the crystal may be unstable against one.", "The hull is built from a list of measured and predicted phases of these elements, in the same method. Most of those were relaxed by a learned potential and then loosely by DFT, which in a few left the potential's cell as it was.", "In our tests the cohesive energies of Th to Cm missed by up to 1 eV per atom.", "The density takes Am's mass number as 243.", "A label such as O1 counts that element's sites, in the structure's order.", "The formation energy is relative to bcc Ra, distorted double hcp Am (antiferromagnetic in r²SCAN, unlike the real metal) and O₂ molecules.", "Our list of phases has no other structure of this formula, so none was compared.", "Nearly all the compounds of Am and Ra from which the hull is built are copies of like elements' compounds, so a missing competing phase is likelier than usual.", "A partly filled 5f shell has several states in r²SCAN, and a calculation can end in one that is up to 0.1 eV per atom above the lowest, with another gap and another ranking of the magnetic orders. In our tests, r²SCAN's volumes for metals with moments on americium ran from 4 to 15% too large. In our tests against measurement, r²SCAN bound trivalent americium too weakly, by about 0.8 eV for each Am atom, and tetravalent by 0.4. So it can make americium divalent where it really isn't.", "The moments on americium are the spins alone, without the orbital moment. In trivalent americium, the usual kind, the orbital moment cancels the spin, so americium may really have no moment.", "Radium and americium have no stable isotopes, so this crystal is radioactive.", "Without a U, r²SCAN can turn an insulating oxide or halide with moments into a metal.", "r²SCAN can give a metal moments that are too large, or that the real one lacks, and can choose the wrong order."], "caution": "Some of these results are doubtful; see the notes after them.", "structure": {"cell": {"a": 8.731, "c": 5.833}, "sites": [["Ra", "8c", 0.104, 0.2974, 0], ["Am", "2a", 0, 0, 0.4832], ["O", "2a", 0, 0, 0.1043], ["O", "8c", 0.0909, 0.2764, 0.5241]], "relaxed_in": "r²SCAN", "before_relaxation": {"source": "a guess, made by putting other elements into another crystal's structure, with its cell estimated from like compounds, by learned potentials and a fit to DFT's volumes", "space_group": "I4", "cell": {"a": 8.999, "c": 5.708}, "sites": [["Ra", "8c", 0.1027, 0.3004, 0], ["Am", "2a", 0, 0, 0.4736], ["O", "2a", 0, 0, 0.0526], ["O", "8c", 0.0907, 0.2675, 0.5]]}}, "values": {"formation_energy_eV_per_atom": -2.554, "energy_above_hull_meV_per_atom": 32, "cohesive_energy_eV_per_atom": 4.79, "band_gap_eV": 0.0, "states_at_fermi_level_per_eV_per_atom": 0.14, "unenhanced_sommerfeld_coefficient_mJ_per_K2_per_mol_of_atoms": 0.33, "density_g_per_cm3": 9.17, "volume_Å3_per_atom": 22.23, "magnetic_order": "antiferromagnetic", "kind_of_order_is_decided_in_this_method": true, "net_moment_μB_per_formula_unit": 0.0, "formation_energy_with_spin_orbit_eV_per_atom": -2.559, "band_gap_with_spin_orbit_eV": 0.0, "states_at_fermi_level_with_spin_orbit_per_eV_per_atom": null, "dimensions_of_bonding": 3, "is_polar": true, "nearest_neighbours_Å": {"Am–O": 2.21, "Ra–O": 2.74}, "neighbours": {"Ra": "6 O at 2.74 to 3.06 Å [RaO₆ octahedron, uneven bonds, angles 74 to 98°]", "Am": "5 O (1 at 2.21 and 4 at 2.55 Å) [AmO₅ square pyramid]", "O1": "1 Am at 2.21 Å and 4 Ra at 2.82 Å", "O2": "1 Am at 2.55 Å and 5 Ra at 2.74 to 3.06 Å"}, "shortest_distances_of_other_pairs_Å": {"Ra–Am": 3.89, "Ra–Ra": 3.89}, "lowest_mixture_of_other_formulas": [{"formula": "RaO", "space_group": "Fm-3m", "share_of_atoms": 0.8, "formation_energy_eV_per_atom": -2.527, "structure_is_by_analogy": true}, {"formula": "AmO", "space_group": "P6_3mc", "share_of_atoms": 0.2, "formation_energy_eV_per_atom": -2.827, "structure_is_by_analogy": true}], "energy_above_that_mixture_meV_per_atom": 32}, "notes_on_the_results": {"notes": ["The values with spin–orbit coupling rest on a further run, with no atom moved and the spins started along c. All the others leave it out. With Pa to Cm we haven't tested the coupling's effect on the formation energy against measurement, and it can differ much between functionals and between programs. The states vary steeply with energy near the Fermi level, so their average can be far from the density at that level itself.", "The states at the Fermi level are averaged over about 0.1 eV. Its bands overlap so little that this average may be what gives it most of them, so they and the Sommerfeld coefficient are only rough.", "Through its 6 O, Ra shares edges with 9 Ra and 2 Am, and corners with 5 Ra (Ra–O–Ra 155 to 172°) and 2 Am. Through its 5 O, Am shares edges with 8 Ra, and corners with 8 Ra.", "The relaxed crystal is itself among the listed phases, one built by analogy with a form of Ba₄NdO₅.", "Any gap is under 0.05 eV, as the valence and conduction bands touch or nearly do. DFT can miss strong correlation in the 5f bands of americium, so the real states at the Fermi level may be quite different.", "With spin–orbit coupling it has no gap, as the valence and conduction bands overlap by at least 0.19 eV. Without it there is none, as they touch."]}, "run_times": {"relaxation_and_ground_state": ["r²SCAN single point, 9 runs (spin-polarised): from 45 s (10 atoms, 48 k-points, light settings) to 2.2 min (20 atoms, 24 k-points, light settings) on 4 vCPUs (Intel Xeon), summing to 13 min.", "r²SCAN single point, 5 runs (spin-polarised): from 39 s (20 atoms, 48 k-points, light settings) to 76 s (10 atoms, 384 k-points) on 16 vCPUs (Intel Xeon), summing to 5.4 min.", "r²SCAN relaxation (10 atoms, 180 k-points, spin-polarised, 11 steps): 4.6 min on 16 vCPUs (Intel Xeon).", "r²SCAN single point with band energies, 2 runs (20 atoms, 192 k-points, spin-polarised): 2.0 min (bands at 9 k-points) and 4.4 min (bands at 86 k-points) on 16 vCPUs (Intel Xeon).", "r²SCAN single point with density of states (20 atoms, 54 k-points, 432-point k-mesh for the density of states, spin-polarised): 1.7 min on 16 vCPUs (Intel Xeon).", "r²SCAN+SOC single point with density of states (20 atoms, 54 k-points, 432-point k-mesh for the density of states): 17 min on 16 vCPUs (Intel Xeon).", "r²SCAN+SOC single point with band energies (20 atoms, 54 k-points, bands at 12 k-points): 9.4 min on 16 vCPUs (Intel Xeon).", "Together these used 13 vCPU-hours."]}}